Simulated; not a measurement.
{"formula": "Ba4Sm4Zn3PtO15", "space_group": "P6_3mc", "property": "relaxed structure and formation energy", "method": {"name": "r²SCAN", "program": "our DFT code", "known_error": "On compounds of trivalent lanthanides with 4f in the core in our tests, it missed measured volumes by 1.5% and five formation enthalpies by 0.1 eV per atom on average. Its competing phases and elements may have used any of our builds. Put on one zero, their energies agreed within 0.13 meV per atom in nine of ten, but about one magnetic run in fifty ended in another state."}, "notes": ["A learned potential took the relaxation's first steps, and DFT finished it. No distortion of lower symmetry was looked for, except any that an order of spins or orbitals brings, so the crystal may be unstable against one.", "The values with spin–orbit coupling rest on a further run, with no atom moved. All the others leave it out.", "The hull is built from a list of measured and predicted phases of these elements, in the same method. Most of those were relaxed by a learned potential and then loosely by DFT, which in a few left the potential's cell as it was.", "A label such as Ba1 counts that element's sites, in the structure's order.", "Our list of phases has no other structure of this formula, so none was compared.", "Sm is calculated as trivalent, with its 4f electrons held in the core, so their moment and levels are left out. Its PAW file is pslibrary's, regenerated with an added f projector that was set by agreement with VASP.", "Holding 4f in the core leaves false steps in formation energy from one lanthanide to the next. In our tests against measurement, and relative to La₂O₃, the sesquioxides in plain r²SCAN are bound too weakly by 0.4 eV for each Pr, 0.25 for Nd and 0.1 for Sm, and too strongly by up to 0.1 for Tb to Er and 0.2 for Tm. Gd's and Lu's, with 4f in the valence, are 0.15 and 0.2 too weak on that scale. The steps are smaller in alloys. The energy above the hull mostly cancels these steps. A frozen 4f shell overstates the lanthanides' contraction. In our r²SCAN tests against measured cells, insulators' volumes were typically 2% too large with Pr or Nd and 1 to 2% too small with Dy to Tm, against 0.5% too large with Y, La or Lu. Sm's empty 4f level may really lie below the conduction band, and narrow the gap.", "The gap in r²SCAN is usually too narrow, unless a real 4f level lies inside it.", "With spin–orbit coupling a gap in r²SCAN is usually too narrow, so it needn't be nearer the real one than the gap without.", "Its values with spin–orbit coupling are our DFT code's without it, plus the changes that VASP finds in r²SCAN, since our DFT code can't add it with our PAW files that hold 4f electrons in the core."], "structure": {"cell": {"a": 11.676, "c": 6.721}, "sites": [["Ba", "2b", "1/3", "2/3", 0], ["Ba", "6c", 0.1722, 0.8278, 0.3172], ["Sm", "2a", 0, 0, 0.4964], ["Sm", "6c", 0.477, 0.523, 0.662], ["Zn", "6c", 0.1715, 0.8285, 0.8341], ["Pt", "2b", "1/3", "2/3", 0.4771], ["O", "6c", 0.0834, 0.9166, 0.7285], ["O", "6c", 0.2509, 0.7491, 0.6498], ["O", "6c", 0.4173, 0.5827, 0.3181], ["O", "12d", 0.057, 0.3954, 0.9616]], "relaxed_in": "r²SCAN", "before_relaxation": {"source": "a measured one from the Crystallography Open Database", "space_group": "P6_3mc", "cell": {"a": 11.657, "c": 6.789}, "sites": [["Ba", "2b", "1/3", "2/3", 0], ["Ba", "6c", 0.1709, 0.8291, 0.3204], ["Sm", "2a", 0, 0, 0.4965], ["Sm", "6c", 0.4781, 0.5219, 0.6631], ["Zn", "6c", 0.1725, 0.8275, 0.8359], ["Pt", "2b", "1/3", "2/3", 0.478], ["O", "6c", 0.0855, 0.9145, 0.73], ["O", "6c", 0.251, 0.749, 0.6444], ["O", "6c", 0.416, 0.584, 0.3177], ["O", "12d", 0.0575, 0.3966, 0.9633]]}}, "values": {"formation_energy_eV_per_atom": -2.732, "energy_above_hull_meV_per_atom": 0, "band_gap_eV": 3.0, "gap_is_direct": false, "least_direct_gap_eV": 3.04, "density_g_per_cm3": 7.46, "volume_Å3_per_atom": 14.69, "magnetic_order_without_4f_moments": "none", "formation_energy_with_spin_orbit_eV_per_atom": -2.728, "band_gap_with_spin_orbit_eV": 2.84, "least_direct_gap_with_spin_orbit_eV": 2.89, "dimensions_of_bonding": 3, "is_polar": true, "nearest_neighbours_Å": {"Zn–O": 1.92, "Pt–O": 2.01, "Sm–O": 2.3, "Ba–O": 2.73}, "neighbours": {"Ba1": "12 O (3 at 2.73, 3 at 2.88 and 6 at 3.21 Å) and 1 Pt at 3.21 Å [BaO₁₂ cuboctahedron]", "Ba2": "10 O at 2.74 to 3.30 Å and 1 Zn at 3.25 Å", "Sm1": "6 O (3 at 2.30 and 3 at 2.47 Å) [SmO₆ octahedron, angles 73 to 104°]", "Sm2": "8 O at 2.31 to 2.61 Å", "Zn": "4 O (1 at 1.92, 2 at 1.93 and 1 at 2.03 Å) [ZnO₄, with angles of 93, 115, 117 and 121°]", "Pt": "6 O (3 at 2.01 and 3 at 2.03 Å) [PtO₆ octahedron, angles 88 to 94°]", "O1 and O4": "1 Zn at 1.92 to 1.93 Å, 2 Sm at 2.30 to 2.55 Å and 3 Ba at 2.81 to 3.30 Å", "O2": "1 Zn at 2.03 Å, 1 Pt at 2.03 Å (Zn–O–Pt 177°), 2 Sm at 2.53 Å and 2 Ba at 2.74 and 2.88 Å", "O3": "1 Pt at 2.01 Å, 2 Sm at 2.38 and 2.61 Å and 3 Ba (1 at 2.73 and 2 at 2.82 Å)"}, "shortest_distances_of_other_pairs_Å": {"Sm–Pt": 3.16, "Sm–Zn": 3.31, "Sm–Sm": 3.36, "Ba–Sm": 3.68, "Ba–Ba": 3.89}, "lowest_mixture_of_other_formulas": [{"formula": "Ba3ZnPtO6", "space_group": "R-3c", "share_of_atoms": 0.407, "formation_energy_eV_per_atom": -2.174, "structure_is_by_analogy": true}, {"formula": "BaSm2ZnO5", "space_group": "Pnma", "share_of_atoms": 0.333, "formation_energy_eV_per_atom": -3.096, "structure_is_from": "the Materials Project"}, {"formula": "Sm2O3", "space_group": "Ia-3", "share_of_atoms": 0.185, "formation_energy_eV_per_atom": -3.729, "structure_is_from": "the Materials Project"}, {"formula": "ZnO", "space_group": "P6_3mc", "share_of_atoms": 0.074, "formation_energy_eV_per_atom": -1.636, "structure_is_from": "the Materials Project"}], "energy_above_that_mixture_meV_per_atom": -2}, "measured": ["Measured at an unlisted temperature: a = 11.657 Å and c = 6.789 Å (Zeitschrift für Naturforschung B 51, 338, 1996; COD 2002758). The relaxed volume is 0.7% smaller. In the measured cell, the relaxed fractional coordinates put every atom within 0.05 Å of its measured place.", "Measured: volume 14.79 Å³/atom (diffraction)."], "notes_on_the_results": {"notes": ["Through its 12 O, Ba1 shares faces with 3 Ba, 6 Sm, 3 Zn and 2 Pt, and corners with 9 Ba and 3 Sm. Through its 10 O, Ba2 shares faces with 1 Ba, 5 Sm and 1 Pt, edges with 4 Ba, 1 Sm and 4 Zn, and corners with 7 Ba and 3 Sm. Through its 6 O, Sm1 shares faces with 3 Ba and 2 Sm, edges with 3 Ba, and corners with 3 Ba and 6 Zn. Through its 8 O, Sm2 shares faces with 6 Ba, 2 Sm and 1 Pt, edges with 2 Zn, and corners with 3 Ba, 2 Sm, 2 Zn and 1 Pt. Through its 4 O, Zn shares a face with 1 Ba, edges with 4 Ba and 2 Sm, and corners with 4 Sm and 1 Pt. Through its 6 O, Pt shares faces with 5 Ba and 3 Sm, and corners with 3 Sm and 3 Zn.", "The formation energy is relative to bcc Ba, rhombohedral Sm, hcp Zn, fcc Pt and O₂ molecules.", "The relaxed crystal is itself among the listed phases, one from the Materials Project, and the Materials Project or the COD lists a sample in its space group.", "No moments survive from a start with parallel spins.", "The band gap is indirect, from a point near k = (0.5, 0, 0.44) to K. The least direct gap lies at K. Here k is in the reciprocal axes of the conventional cell.", "In VASP's r²SCAN, the gap with spin–orbit coupling is 2.83 eV, against 2.99 eV without it. Its band edges weren't searched for again with spin–orbit coupling, so its gap with that may be too wide."]}, "run_times": {"relaxation_and_ground_state": ["The learned potential PET-OMat, first guess at the structure, which DFT may not use (54 atoms): 13 s on 4 vCPUs (AMD EPYC).", "Our DFT code, r²SCAN single point, 2 runs (54 atoms): 23 s (16 k-points, spin-polarised) and 33 s (96 k-points) on 16 vCPUs (AMD EPYC).", "Our DFT code, r²SCAN relaxation (54 atoms, 16 k-points, 6 steps): 23 s on 16 vCPUs (AMD EPYC).", "Our DFT code, r²SCAN single point with band energies, 3 runs (54 atoms, 16 k-points): from 27 s (bands at 9 k-points) to 45 s (bands at 23 k-points) on 16 vCPUs (AMD EPYC), summing to 1.9 min."]}}